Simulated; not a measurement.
{"film": "amorphous In–Ga oxide (In:Ga = 1:5)", "defect": "an oxygen vacancy", "series": "Oxygen vacancies in amorphous In–Ga oxide (In:Ga = 1:5), from site to site", "method": "Plane-wave PAW DFT in our DFT code, at the one k-point (¼, ¼, ¼) and at the film's own fixed lattice. r²SCAN found the structures, with the middle of a smooth cutoff at 330 eV in the searches and then at 540 eV. HSE06, DD-PBE0 and HISS are single points at those structures, at 510 eV. DD-PBE0 has 1/ε∞ = 0.298 of exact exchange, by the film's calculated ε∞, and HISS is a double range-separated hybrid. An even number of electrons was relaxed without spin, and then tested for a lower magnetic state in r²SCAN, but in the hybrids only at saddles with a narrow gap. \"HSE06, relaxed\" is no single point, but has each structure converged again in HSE06. At each charge DFT relaxed starting structures about the site, and for a full shell that stayed there a learned potential proposed more. The lowest form at the site was taken, which needn't be the lowest in the cell. Where hops were searched, it then settled, step by step, into any lower minimum that it reaches with its electrons kept, either over less than 0.2 eV or, if that minimum is no hop away, by a way no higher than its lowest hop. Values are for the settled form unless they say otherwise. A vacancy lies at that O site of the perfect film which is left over when all O are matched to those by the least movement, so it can move while trapped electrons stay on some of the same metals. An ionised one often settles at another site, and its main level then includes that move. Annealing, which wasn't done, would let an ionised one find lower sites and the glass close up further about it, and so raise its levels. A formation energy has the Fermi level at the conduction edge, counts O from ½O₂ and H from ½H₂ at rest, and has Kumagai and Oba's correction for a charge's images. A level (q/q′) is the Fermi level at which those charges tie. Levels are counted from the same method's conduction edge in the perfect cell, with its atoms at rest, so a negative one is in the gap and a positive one in the band. That edge is at Γ, from a 2×2×2 mesh. Electrons that spread over more than a quarter of the atoms are the band's, and give no value. Atoms' shares and charges, lengths and harmonic wavenumbers are r²SCAN's. A free energy adds the ideal gas and three modes for each atom that comes or goes, and no other change in the film's vibrations or edges. To see whether the glass itself had relaxed, each full shell's form was undone, with any missing O put back in the best of up to 25 holes. A form one hop away wasn't, and may include such a gain. It's the end of one of the lowest few hops, and others may end lower. In, Ga and Zn count as bonded to O within 2.65, 2.35 and 2.5 Å, and to H within 2.45, 2.2 and 2.25. A bond to O is broken or made if it passes that by 0.15 Å on both sides. Coordinates are in Å from the O, the vacant site, the H or the middle of two H.", "film's_making": "The film is modelled by 8 cubic, periodic and stoichiometric cells of 180 atoms, with no surface and no hydrogen of their own. A learned potential cooled each from a melt, at 10 K/ps from 1,900 to 700 K, at no pressure. r²SCAN relaxed the cells to zero pressure, though a cube keeps a shear stress of about 1 GPa, and aged them: it put a vacancy (neutral, and +2) or a proton at each O, or a hydride beside each metal atom, relaxed, undid that and relaxed again, and kept any form that was over 0.04 eV lower with no O–O or metal–metal bond. A wider search can still find lower ones. A sputtered or ALD film isn't made so, and its structure may differ.", "known_errors": "At 34 sites r²SCAN's search was repeated with twice the effort and another seed. Of their 60 forms, 49 kept their energy within 0.05 eV. Seven came out lower, by up to 0.4 eV (about 30% of r²SCAN's gap), and four higher, by up to 0.75. Forms in five compositions were relaxed again in cells eight times as large, in r²SCAN at the lower cutoff and with no new search. Some bare vacancies then gave their electrons to the band, and fell by 0.4 to 1.5 eV (30% of r²SCAN's gap or more), so the small cell can hold forms that a film wouldn't. They were all three neutral ones whose filled level lay within 0.3 eV of the conduction edge, three of 13 from there to 0.7, and seven of nine at +1 within 0.6, but none of 13 deeper forms. With electrons kept at the defect, 39 levels moved by 0.05 eV (root mean square; 4% of that gap), and 81 formation energies by 0.06, but 20 others, in which more than five atoms move over 0.5 Å, by 0.18 (15%). At the same structures, 16 r²SCAN levels differed in VASP by 0.04 eV, and 40 formation energies by 0.07 (root mean squares; 3 and 5% of the gap). From each method's conduction edge, 29 levels lay on average 0.57 eV higher in r²SCAN than in the RPA with G₀W₀'s edge, and 0.40 higher in HSE06 (19 and 14% of G₀W₀'s gap). DD-PBE0's and HISS's differed from the RPA's by 2 and 5% of it (root mean squares), though their gaps are 17% wider. Where the ionised vacancy barely stays at its site, how far it settles depends on the search. ", "lab_check": "We found no measured thermodynamic level or formation energy of this defect in an amorphous film, so those and their trends with composition are unchecked. In crystalline ZnO, each method makes the vacancy deep, with no stable +1 charge, as is observed. Its filled level's depth there was 32% (1.0 eV) less than its absorption peak's energy in HSE06, which misses our bar of 0.8 eV, and 9 to 11% less in DD-PBE0 and HISS. With no bar set, 53 neutral vacancies' filled levels in amorphous InGaZnO₄ were compared with the mean optical depths of states in two sorts of transistor, which were put down to vacancies only by comparison with DFT. On average HSE06's were 17 and 31% too shallow, DD-PBE0's 36 and 13% too deep, and HISS's within 15%. HSE06's gap of amorphous InGaZnO₄ is 21% under measured ones, and DD-PBE0's and HISS's are 8 to 9% over.", "cell": {"atoms": "In12 Ga60 O108", "side_Å": 13.06, "film's_density_g/cm³": 5.5}, "site": "cell 4, site 110 (Ga3), an O that was chosen at random, apart from its cell's others", "that_O_in_the_perfect_film": {"its_metals_(and_how_many_O_each_has)": "Ga at 1.88 Å (4 O), Ga at 1.98 Å (5 O), Ga at 2.18 Å (5 O)", "Bader_charge_e": -1.31, "electron's_potential_energy_over_the_mean_at_O_eV": 0.16, "atoms_within_3.5_Å_xyz": "O 0.00 0.00 0.00; Ga 0.31 1.78 -0.52; Ga -0.13 -1.44 -1.35; Ga 2.15 -0.32 0.16; Ga 0.00 -0.22 2.38; O 1.86 -1.49 -1.27; O 2.19 1.55 -0.37; O 1.83 -0.17 2.02; O -2.07 -1.53 -1.50; O -2.40 1.71 0.78; O 0.07 1.98 2.37; O -1.79 -0.75 2.54; O 0.50 2.18 -2.34; O 0.30 -2.19 2.37; O 0.06 -3.24 -0.74; O -0.21 -0.98 -3.17; O -0.26 3.43 0.17"}, "cell's_gap_eV": {"r²SCAN": 2.01, "HSE06": 3.14, "DD-PBE0": 4.34, "HISS": 4.18, "HSE06, relaxed": 3.17}, "calculated_static_permittivity_in_the_correction": 11.8, "charges": [{"charge": "+2", "starting_structures": "30, of which 4 went to another place or bonding", "film's_change": {"furthest_move": "O by 0.99 Å", "move_over_0.5_Å": "10 O and 5 Ga", "bonds_broken": "1 In–O and 5 Ga–O", "bonds_made": "6 Ga–O"}, "atoms_within_3.5_Å_xyz": "O 1.41 1.12 -0.79; Ga 2.09 -0.35 0.13; Ga -0.10 2.12 -0.86; O 1.41 -1.62 -1.02; O 1.71 -0.01 1.90; Ga 0.11 -0.49 2.61; Ga -0.20 -1.94 -1.84; O -1.51 -1.07 1.95; O -1.96 -1.55 -1.42; O -2.20 1.65 0.86; O -1.74 1.73 -1.84; O 0.19 2.38 2.31", "formation_energy_eV": {"r²SCAN": 3.64, "HSE06": 3.83, "DD-PBE0": 4.84, "HISS": 4.72, "HSE06, relaxed": 3.92}, "of_which_the_images'_correction_in_r²SCAN_eV": 0.53, "a_lower_form_one_hop_away": {"hop": "the vacancy moves", "barrier_in_r²SCAN_eV": 0.47, "formation_energy_eV": {"r²SCAN": 3.24, "HSE06": 3.5, "DD-PBE0": 4.52, "HISS": 4.4, "HSE06, relaxed": 3.58}}}, {"charge": "+1", "starting_structures": "6, of which 6 gave electrons to the conduction band", "no_form": "r²SCAN found none here, and the hybrids weren't tried."}, {"charge": "0", "starting_structures": "34, of which 7 gave electrons to the conduction band", "trapped_electrons": {"of_the_highest_filled_level": "Ga with 3 O has 38% (and gains 0.98 e)"}, "film's_change": {"furthest_move": "Ga by 0.96 Å", "move_over_0.5_Å": "2 Ga and 4 O", "bonds_broken": "1 In–O and 3 Ga–O", "bonds_made": "3 Ga–O"}, "atoms_within_3.5_Å_xyz": "Ga 0.11 1.75 -0.71; Ga 2.15 -0.19 0.07; Ga -0.18 -1.67 -1.66; O 1.62 -1.43 -1.17; O 1.71 -0.03 1.87; Ga 0.08 -0.50 2.54; O 2.08 1.60 -0.51; O -1.58 -1.07 2.02; O -2.02 -1.44 -1.43; O -2.40 1.70 0.83; O 0.12 2.29 2.36", "trapped_electrons'_Kohn–Sham_level_eV": {"r²SCAN": -0.42, "HSE06": -0.88, "DD-PBE0": -1.84, "HISS": -1.28, "HSE06, relaxed": -1.03}, "formation_energy_eV": {"r²SCAN": 4.17, "HSE06": 3.98, "DD-PBE0": 4.07, "HISS": 4.31, "HSE06, relaxed": 3.98}}], "level_(+2/0)_from_the_conduction_edge_eV": {"r²SCAN": 0.26, "HSE06": 0.08, "DD-PBE0": -0.39, "HISS": -0.2, "HSE06, relaxed": 0.03}, "that_level_with_the_lower_forms_one_hop_away_eV": {"r²SCAN": 0.46, "HSE06": 0.24, "DD-PBE0": -0.23, "HISS": -0.04, "HSE06, relaxed": 0.2}, "stable_charge_at_the_conduction_edge,_before_any_hop": {"r²SCAN": "+2", "HSE06": "+2", "DD-PBE0": "0", "HISS": "0", "HSE06, relaxed": "+2"}, "those_methods_agree_on_it": false, "notes": ["At charge 0, r²SCAN's search found a way under 0.2 eV high on which it gives electrons to the conduction band."], "note_on_the_runs": "A run of rough relaxations has up to four, with the time of all and the steps of the longest.", "run_times": ["rough r²SCAN relaxations of a search, in our DFT code, 37 runs (179 to 180 atoms): 88 to 1,410 s each on 4 vCPUs (AMD EPYC, Intel Xeon).", "relaxations with a learned potential, and not DFT, 2 runs (179 atoms): 6 to 9 s each on one shared H100.", "r²SCAN relaxation and single point, in our DFT code, 4 runs (179 to 180 atoms): 213 to 531 s each on 8 vCPUs (AMD EPYC, Intel Xeon).", "single points in HSE06, DD-PBE0, HISS, with the search for lower states, in our DFT code, 2 runs (179 atoms): 45 to 51 s each on one H100.", "HSE06 relaxation and single point, in our DFT code, 2 runs (179 atoms): 23 to 24 s each on one H100.", "the molecule O₂ in each method, in our DFT code (2 atoms): 52 s on one H200.", "r²SCAN force constants by finite differences, in our DFT code (180 atoms): 379 s on 8 vCPUs (Intel Xeon).", "rough r²SCAN relaxations of a search, in our DFT code (180 atoms): 13 s on one H200.", "r²SCAN relaxation and single point, in our DFT code (180 atoms): 11 s on one H200.", "single points in HSE06, DD-PBE0, HISS, with the search for lower states, in our DFT code (180 atoms): 37 s on one H200.", "HSE06 relaxation and single point, in our DFT code (180 atoms): 20 s on one H200.", "single points in r²SCAN, HSE06, DD-PBE0, HISS, with the search for lower states, in our DFT code (180 atoms): 137 s on one H200.", "single points in HSE06, with the search for lower states, in our DFT code (180 atoms): 36 s on one H200."]}